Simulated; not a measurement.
{"formula": "Gd3Ta2N6", "space_group": "I4/mmm", "property": "magnetic ground state among collinear orders", "method": {"name": "r²SCAN", "program": "dft", "known_error": "On compounds whose moments are Gd's in our tests, it told rightly whether a magnet has a net moment or is an antiferromagnet in 74 of 88, and gave a net moment to 14 of the 68 antiferromagnets. Its competing phases and elements may have used any of our builds. Put on one zero, their energies agreed within 0.13 meV per atom in nine of ten, but about one magnetic run in fifty ended in another state."}, "notes": ["The moments are spins alone, and a site's is that within a sphere whose radius is about 0.4 of its atom's shortest bond.", "A label such as Gd1 counts that element's sites, in the structure's order.", "The values with spin–orbit coupling rest on a further run, with no atom moved and the spins started along c. All the others leave it out.", "r²SCAN can choose the wrong magnetic order in a metal."], "caution": "Some of these results are doubtful; see the notes after them.", "structure": {"cell": {"a": 4.005, "c": 19.204}, "sites": [["Gd", "2a", 0, 0, 0], ["Gd", "4e", 0, 0, 0.1798], ["Ta", "4e", 0, 0, 0.3991], ["N", "4e", 0, 0, 0.2984], ["N", "8g", 0, 0.5, 0.0839]], "relaxed_in": "r²SCAN", "starting_structure": "a calculated one from the Open Quantum Materials Database"}, "values": {"magnetic_order": "antiferromagnetic", "kind_of_order_is_decided_in_this_method": false, "net_moment_μB_per_formula_unit": 0.0, "site_moments_μB": {"Gd1": [6.93, -6.93], "Gd2": [6.84, -6.84]}, "with_spin_orbit": {"sizes_of_spin_moments_μB": {"Gd": 6.84}}, "without_it_on_the_same_k_points": {"sizes_of_spin_moments_μB": {"Gd": 6.87}}, "list_of_orders": [{"order": "the ground state's order (spins opposed in none of the Gd1–Gd2 pairs at 3.45 Å, half of the Gd2–Gd2 pairs at 3.91 Å, half of the Gd1–Gd2 pairs at 5.28 Å and all of the Gd2–Gd2 pairs at 5.66 Å)", "energy_meV_per_magnetic_atom": -2.9}, {"order": "spins opposed in all of the Gd1–Gd2 pairs at 3.45 Å, half of the Gd2–Gd2 pairs at 3.91 Å, none of the Gd1–Gd2 pairs at 5.28 Å and none of the Gd2–Gd2 pairs at 5.66 Å", "energy_meV_per_magnetic_atom": -2.5}, {"order": "spins opposed in all of the Gd1–Gd2 pairs at 3.45 Å, half of the Gd2–Gd2 pairs at 3.91 Å, half of the Gd1–Gd2 pairs at 5.28 Å and all of the Gd2–Gd2 pairs at 5.66 Å", "energy_meV_per_magnetic_atom": -2.5}, {"order": "parallel spins", "energy_meV_per_magnetic_atom": 0}]}, "ground_state": {"method": "r²SCAN", "program": "dft", "energy_above_hull_meV_per_atom": 48}, "notes_on_the_results": {"notes": ["By their coarse meshes of k-points, the list's energies can be several meV off.", "The magnetic order is undecided, since the lowest states are too close to rank with confidence. One of them has a net moment of 7.0 μB per formula unit, and the values are for another. Spins are parallel out to 3.45 Å, and opposed in half of the Gd2–Gd2 pairs at 3.91 Å and in half of the Gd1–Gd1 pairs at 4.00 Å. The pairs that N bridges at over 140° are Gd–N–Gd at 5.29 Å (176°), half opposed; and Gd–N–Gd at 5.66 Å (163°), all opposed.", "This is the lowest state found from nine collinear starts. The list's distances and energies, per Gd, are from rougher runs with fewer k-points, on the structure relaxed from parallel spins. With the two compared states relaxed and with the full k-points, this state lies 3.3 meV per Gd below parallel spins. The list leaves out further states, from −2.3 up."]}}